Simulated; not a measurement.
{"formula": "Li2TaO3", "space_group": "C2/m", "property": "dielectric response", "method": {"name": "r²SCAN perturbation theory, at 0 K", "program": "dft", "known_error": "In our tests against measurements, in r²SCAN, electronic permittivities under 5, in transition metals' compounds, were typically 10% off (4 crystals), and static ones from 20 to 40 were 16% off (20, mostly measured at room temperature)."}, "notes": ["In our tests on crystals that have gaps under 1.5 eV and no Pb or Bi, the electronic permittivity was up to 40% off.", "The indices and the reflectance, at normal incidence, hold well below the gap and above the vibrations, and the polarisability is by Clausius and Mossotti's relation. A single permittivity is a mean over directions, and the single index and the reflectance follow from the mean electronic permittivity. The principal indices are listed lowest first, and the birefringence is their spread.", "Tensors have x along a and y in the plane of a and b, and a Born tensor is that of the atom at its site's listed position, with a row for each direction of the field. An element's sites are numbered in the structure's order.", "The listed frequencies are harmonic, at Γ and transverse, with each degenerate set given once. Stability away from Γ wasn't calculated.", "The values leave out spin–orbit coupling."], "caution": "Some of these results are doubtful; see the notes after them.", "values": {"static_permittivity": 21.1, "electronic_permittivity": 4.92, "ionic_permittivity": 16.1, "refractive_index": 2.22, "principal_refractive_indices": [1.859, 2.167, 2.568], "birefringence": 0.71, "reflectance_below_the_gap": 0.143, "electronic_polarisability_Å3_per_formula_unit": 7.75, "static_permittivity_tensor": [[27.8, 0, -5.4], [0, 18.4, 0], [-5.4, 0, 17.0]], "electronic_permittivity_tensor": [[4.68, 0, -0.15], [0, 6.6, 0], [-0.15, 0, 3.47]], "born_charges_e": [{"site": "Li1", "mean": 1.15, "tensor": [[0.76, 0, -0.1], [0, 1.13, 0], [-0.08, 0, 1.56]]}, {"site": "Li2", "mean": 1.05, "tensor": [[1.33, 0, 0.12], [0, 1.26, 0], [-0.01, 0, 0.56]]}, {"site": "Li3", "mean": 1.27, "tensor": [[1.2, 0, -0.04], [0, 1.04, 0], [0.07, 0, 1.56]]}, {"site": "Ta", "mean": 3.86, "tensor": [[5.34, 0, -0.63], [0, 3.31, 0], [-0.47, 0, 2.94]]}, {"site": "O1", "mean": -1.64, "tensor": [[-1.77, 0, -0.5], [0, -1.27, 0], [-0.36, 0, -1.89]]}, {"site": "O2", "mean": -2.29, "tensor": [[-2.91, -0.66, 0.58], [-1.4, -2.14, -0.26], [0.41, -0.21, -1.83]]}], "infrared_active_frequencies_cm-1": [104, 152, 213, 237, 258, 263, 276, 300, 366, 382, 396, 418, 447, 484, 487, 544, 614, 644], "permittivity_that_each_adds": [2.9, 1.78, 0.94, 1.99, 2.1, 1.33, 1.2, 1.01, 0.01, 0.25, 0.53, 0.43, 0.36, 0.54, 0.01, 0.43, 0.13, 0.19], "other_optical_frequencies_cm-1": [130, 217, 220, 237, 269, 273, 362, 388, 411, 443, 472, 497, 586, 607, 692], "highest_polar_longitudinal_frequency_cm-1": 739}, "structure": {"cell": {"a": 5.231, "b": 8.78, "c": 5.247, "beta": 108.02}, "sites": [["Li", "2a", 0, 0, 0], ["Li", "2d", 0, 0.5, 0.5], ["Li", "4g", 0, 0.3443, 0], ["Ta", "4h", 0, 0.15, 0.5], ["O", "4i", 0.2545, 0, 0.765], ["O", "8j", 0.2365, 0.1743, 0.274]], "relaxed_in": "r²SCAN", "starting_structure": "a calculated one from the Alexandria database"}, "ground_state": {"method": "r²SCAN", "program": "dft", "energy_above_hull_meV_per_atom": 103, "magnetic_order": "none"}, "notes_on_the_results": {"notes": ["The least direct gap is only 1.20 eV in r²SCAN, whose gaps are usually too narrow, so the electronic permittivity and the figures that grow with it may be too large. In our tests r²SCAN's ε∞ was 7% above measurement in GaAs, but 29% in Cu₂O, whose band edge has d states.", "Of the 16.1 that the ions add to the mean permittivity, 2.90 comes from the vibration at 104 cm⁻¹ (kinetic energy 91% Li), 2.10 from that at 258 cm⁻¹ (60% Li and 37% O) and 1.99 from that at 237 cm⁻¹ (68% O and 27% Li). The polar vibrations' mean frequency, weighted by what each adds and taken over inverse squares, is 181 cm⁻¹.", "The lowest optical vibration's kinetic energy is 91% Li, and the highest one's 100% O.", "The structure's symmetry forbids piezoelectricity.", "The remaining notes are on the crystal's structure and ground state.", "At its size, the gap in r²SCAN is typically 20 to 40% too narrow, by our tests, and can be under half the real one."]}, "run_times": {"this_property": ["r²SCAN DFPT Γ-point phonons, permittivity and Born charges with their ground state (12 atoms, 192 k-points, further k-points of its own for the field's response): 30 s on 16 vCPUs (AMD EPYC).", "r²SCAN DFPT Γ-point phonons with their ground state (12 atoms, 768 k-points): 58 s on 16 vCPUs (AMD EPYC).", "Together these used 23 vCPU-minutes."]}}